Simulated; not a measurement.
{"formula": "GeOSe", "space_group": "P2_1/c", "property": "spin–orbit splittings at the band edges", "method": {"name": "r²SCAN with spin–orbit coupling", "program": "dft", "known_error": "In our tests on 11 semiconductors with no atom heavier than tellurium, r²SCAN's split-off energies were typically 5% under the measured ones (in Carrier and Wei, arXiv:cond-mat/0403409), while its gaps are usually too narrow, and its spin splittings have had only one test against measurement (Sakano et al., arXiv:1205.3005)."}, "notes": ["The bands, and so the gap, were made self-consistent with spin–orbit coupling, with no atom moved.", "The crystal has an inversion, which with time reversal keeps every level twofold, so no band's spins are split.", "Coordinates of k are in the reciprocal axes of the conventional cell.", "The remaining notes are on the crystal's structure and ground state.", "The gap in r²SCAN+rVV10 is typically 20 to 30% too narrow, by our tests."], "caution": "The crystal's structure or ground state is in some doubt; see the notes after the results.", "values": {"r²SCAN_gap_without_the_coupling_eV": 2.33, "r²SCAN_gap_with_the_coupling_eV": 2.32, "valence_top_at": "near k = (0.08, 0, 0.08)", "conduction_bottom_at": "Γ", "valence_spin_splitting_meV": 0, "valence_spin_splitting_coefficient_α_eV_Å": 0, "conduction_spin_splitting_meV": 0, "conduction_spin_splitting_coefficient_α_eV_Å": 0}, "structure": {"cell": {"a": 7.52, "b": 4.986, "c": 7.128, "beta": 102.85}, "sites": [["Ge", "4e", 0.139, 0.1841, 0.2831], ["O", "4e", 0.0664, 0.6471, 0.7185], ["Se", "4e", 0.3357, 0.1806, 0.5893]], "relaxed_in": "r²SCAN+rVV10", "starting_structure": "a calculated one from the Alexandria database"}, "ground_state": {"method": "r²SCAN+rVV10", "program": "dft", "energy_above_hull_meV_per_atom": 104, "magnetic_order": "none"}, "notes_on_the_results": {"notes": ["Without the coupling, neither edge is a threefold level that lies clear of the other bands, so no split-off energy is given.", "The remaining notes are on the crystal's structure and ground state.", "The crystal's relaxation moved far from the starting structure."]}, "run_times": {"this_property": ["r²SCAN single point, 2 runs (12 atoms): 10 s (36 k-points) and 19 s (150 k-points) on 4 vCPUs (AMD EPYC).", "r²SCAN single point with band energies (12 atoms, 36 k-points, bands at 103 k-points): 11 s on 16 vCPUs (AMD EPYC).", "r²SCAN single point with band energies (12 atoms, 36 k-points, bands at 15 k-points): 10 s on 4 vCPUs (AMD EPYC).", "r²SCAN+SOC single point with band energies (12 atoms, 36 k-points, with a search for the band edges over many further k-points): 18 s on 16 vCPUs (AMD EPYC).", "Together these used 10 vCPU-minutes."]}}